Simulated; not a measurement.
{"formula": "C2H5ClN4", "space_group": "P2_1/c", "property": "relaxed structure and formation energy", "method": {"name": "r²SCAN+rVV10", "program": "dft", "known_error": "On molecular and organic crystals with hydrogen in our tests, none with a Hubbard U, it put 14 formation energies 0.1 eV per atom below their measured enthalpies, and made volumes 5% too small, on average. Its competing phases and elements may have used any of our builds. Put on one zero, their energies agreed within 0.13 meV per atom in nine of ten, but about one magnetic run in fifty ended in another state."}, "notes": ["The hull is built from a list of measured and predicted phases of these elements, in the same method. Most of those were relaxed by a learned potential and then loosely by DFT, which in a few left the potential's cell as it was.", "The formation energy leaves out zero-point energy, which matters with so much hydrogen, and in our tests those of compounds rich in N–H bonds lay 0.06 to 0.19 eV per atom below their measured enthalpies.", "The cohesive energy is relative to free atoms, and not to free molecules.", "An organic compound can lie far above the hull and still keep, since its bonds change only over high barriers.", "The groups are judged by their atoms' distances, and leave out bonds to metals.", "A label such as C1 counts that element's sites, in the structure's order.", "The formation energy is relative to graphite, H₂ molecules, N₂ molecules and Cl₂ molecules.", "In a crystal of molecules, the gap in r²SCAN+rVV10 was typically 35 to 45% narrower than by G₀W₀ in our tests."], "structure": {"cell": {"a": 7.156, "b": 8.112, "c": 8.963, "beta": 102.19}, "sites": [["C", "4e", 0.0728, 0.2279, 0.0904], ["C", "4e", 0.1599, 0.6111, 0.8784], ["H", "4e", 0.1515, 0.1219, 0.0623], ["H", "4e", 0.2792, 0.0925, 0.6903], ["H", "4e", 0.3032, 0.5674, 0.8804], ["H", "4e", 0.3261, 0.6699, 0.6003], ["H", "4e", 0.3316, 0.5945, 0.4306], ["N", "4e", 0.0025, 0.5314, 0.8204], ["N", "4e", 0.1177, 0.7405, 0.4355], ["N", "4e", 0.1398, 0.1346, 0.6594], ["N", "4e", 0.2427, 0.6172, 0.5049], ["Cl", "4e", 0.4779, 0.6076, 0.2361]], "relaxed_in": "r²SCAN+rVV10", "before_relaxation": {"source": "a measured one from the Crystallography Open Database", "space_group": "P2_1/c", "cell": {"a": 7.158, "b": 8.164, "c": 9.395, "beta": 102.97}, "sites": [["C", "4e", 0.0693, 0.2325, 0.0946], ["C", "4e", 0.1642, 0.6124, 0.8786], ["H", "4e", 0.138, 0.145, 0.074], ["H", "4e", 0.247, 0.104, 0.688], ["H", "4e", 0.29, 0.578, 0.886], ["H", "4e", 0.312, 0.66, 0.574], ["H", "4e", 0.319, 0.601, 0.438], ["N", "4e", 0.0102, 0.5309, 0.8213], ["N", "4e", 0.1206, 0.7422, 0.433], ["N", "4e", 0.1341, 0.1319, 0.6606], ["N", "4e", 0.2432, 0.6179, 0.5023], ["Cl", "4e", 0.4762, 0.6053, 0.2391]]}}, "values": {"formation_energy_eV_per_atom": -0.117, "energy_above_hull_meV_per_atom": 291, "cohesive_energy_eV_per_atom": 4.08, "band_gap_eV": 4.48, "gap_is_direct": false, "least_direct_gap_eV": 4.5, "density_g_per_cm3": 1.57, "volume_Å3_per_atom": 10.6, "magnetic_order": "none", "covalent_groups_of_non_metals_per_formula_unit": {"C2H5N4": 1}, "dimensions_of_bonding": 0, "is_polar": false, "nearest_neighbours_Å": {"H–N": 1.03, "C–H": 1.08, "C–N": 1.31, "H–Cl": 2.14}, "neighbours": {"C1 and C2": "1 H at 1.08 to 1.09 Å and 2 N at 1.31 to 1.37 Å (N–C–N 106 to 110°)", "H1 and H3": "1 C at 1.08 to 1.09 Å", "H2 and H5": "1 N at 1.03 to 1.04 Å, facing 1 Cl at 2.14 to 2.22 Å (N–H···Cl 150 to 163°)", "H4": "1 N at 1.03 Å, facing 1 Cl at 2.32 Å (N–H···Cl 153°)", "N1": "1 C at 1.31 Å and 1 N at 1.36 Å (C–N–N 104°)", "N2": "2 C at 1.34 and 1.37 Å and 1 N at 1.40 Å", "N3": "1 H at 1.04 Å, 1 C at 1.32 Å and 1 N at 1.36 Å (C–N–N 112°)", "N4": "2 H at 1.03 Å (106° apart) and 1 N at 1.40 Å", "Cl": "1 H at 2.14 Å"}, "lowest_mixture_of_other_formulas": [{"formula": "NH4Cl", "space_group": "P-43m", "share_of_atoms": 0.5, "formation_energy_eV_per_atom": -0.706, "structure_is_from": "the Materials Project"}, {"formula": "C3H6N6", "space_group": "P2_1/c", "share_of_atoms": 0.208, "formation_energy_eV_per_atom": -0.23}, {"formula": "N2", "space_group": "P4_2/mnm", "share_of_atoms": 0.167, "formation_energy_eV_per_atom": -0.047, "structure_is_from": "the Materials Project"}, {"formula": "C", "share_of_atoms": 0.125}], "energy_above_that_mixture_meV_per_atom": 291}, "measured": ["Measured at an unlisted temperature: a = 7.158 Å, b = 8.164 Å, c = 9.395 Å and β = 102.97° (Laus et al., Crystal Growth & Design, 2005; COD 4504587). The relaxed volume is 4.9% smaller. In the measured cell, the relaxed fractional coordinates put every atom but H within 0.07 Å of its measured place, and every H within 0.26 Å. A measured place of H is often rough, above all where it was found with X-rays, which hardly see H and put it too near the atom that it is bonded to.", "Measured: volume 11.15 Å³/atom (293 K, diffraction).", "Measured: volume 11.48 Å³/atom (293 K, diffraction)."], "notes_on_the_results": {"notes": ["DFT reaches this structure both by itself and after a learned potential has taken the relaxation's first steps. No distortion of lower symmetry was looked for, except any that an order of spins or orbitals brings, so the crystal may be unstable against one.", "The strongest bonds, judged by their lengths, form separate C₂H₅N₄ groups and single Cl atoms, and the shortest contact between those is H–Cl at 2.14 Å. Between atoms other than H it is C–N at 3.06 Å.", "Another structure of this formula, a measured one (COD 4504589) in space group P2_1/c too, made of separate Cl and C₂H₅N₄ groups whose atoms are bonded differently, lies 9 meV per atom below the crystal. That structure has a formation energy of −0.127 eV per atom and 10.9 Å³ per atom, and is listed with 48 atoms in its primitive cell. On its own mesh of k-points, that structure's gap is 4.7 eV in r²SCAN+rVV10.", "The relaxed crystal is itself among the listed phases, and the Materials Project or the COD lists a sample in its space group.", "No moments survive from a start with parallel spins.", "The band gap is indirect, from a point near k = (0.25, 0, 0.42) to Γ. The least direct gap lies at Γ. Here k is in the reciprocal axes of the conventional cell."]}, "run_times": {"relaxation_and_ground_state": ["The learned potential PET-MAD, first guess at the structure, which DFT may not use (48 atoms): 22 s on 4 vCPUs (AMD EPYC).", "r²SCAN+rVV10 single point (48 atoms, 24 k-points, spin-polarised): 20 s on 16 vCPUs (AMD EPYC).", "r²SCAN+rVV10 single point (48 atoms, 24 k-points, spin-polarised): 20 s on 4 vCPUs (AMD EPYC 9R45).", "r²SCAN+rVV10 relaxation, 2 runs (48 atoms): 3 s (72 k-points, 2 steps) and 7 s (24 k-points, 14 steps) on one H100 GPU.", "r²SCAN+rVV10 relaxation, 2 runs (48 atoms, 12 k-points): 13 s (6 steps) and 28 s (10 steps) on 16 vCPUs (Intel Xeon).", "r²SCAN+rVV10 single point with band energies (48 atoms, 24 k-points, bands at 74 k-points): 4 s on one H100 GPU.", "r²SCAN+rVV10 single point with band energies (48 atoms, 24 k-points, bands at 40 k-points): 12 s on 16 vCPUs (AMD EPYC).", "r²SCAN+rVV10 single point with band energies (48 atoms, 24 k-points, bands at 10 k-points): 14 s on 4 vCPUs (Intel Xeon 6975P-C).", "Together these used 23 vCPU-minutes and 13 s of an H100."]}}